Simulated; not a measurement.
{"formula": "WO3", "space_group": "P2_1/c", "property": "point defect", "of": {"defect": "O vacancy", "site": ["O", "4e", 0.2238, 0.0355, 0.5055]}, "method": {"name": "DD-RSH-CAM supercell at one k-point, with the atoms relaxed from where r²SCAN left them after a search in PBEsol, and corrected for its size, with r²SCAN's changes of energy in a larger supercell of 128 atoms", "program": "VASP 6.6.1, with our DFT code for the band gap and the permittivities, and pydefect 0.10.1 for the correction", "known_error": "Seven anion vacancies' levels were 0.2 eV from measured ones on average; those tests had no larger supercell and no relaxation in the hybrid."}, "notes": ["An element's sites are numbered in the order in which the structure lists them.", "The remaining notes are on the crystal's structure and ground state.", "The gap in r²SCAN is typically 20 to 30% too narrow, by our tests."], "caution": "Some of these results are doubtful; see the notes after them.", "values": {"host_band_gap_eV": 3.74, "stable_charges": [2, 1, 0], "further_charges_may_be_stable": true, "transition_levels": [{"charges": "+2/+1", "above_valence_band_eV": 3.23, "below_conduction_band_eV": 0.51}, {"charges": "+1/0", "above_valence_band_eV": null, "below_conduction_band_eV": null}], "capture_of_a_carrier": {"charge_before": 1, "captures": "hole", "zero_phonon_line_eV": 3.23, "relaxation_energy_eV": 0.46, "mean_phonon_energy_meV": 105, "huang_rhys_factor": null, "classical_barrier_to_nonradiative_capture_eV": 4.2, "emission_peak_if_radiative_eV": 2.77, "emission_width_at_300_K_eV": 0.53}}, "structure": {"cell": {"a": 7.341, "b": 7.554, "c": 10.603, "beta": 133.12}, "sites": [["W", "4e", 0.0331, 0.0301, 0.2807], ["W", "4e", 0.4688, 0.5255, 0.7168], ["O", "4e", 0.0229, 0.2406, 0.7353], ["O", "4e", 0.2134, 0.0106, 0.9951], ["O", "4e", 0.2238, 0.0355, 0.5055], ["O", "4e", 0.2787, 0.5339, 0.2787], ["O", "4e", 0.2801, 0.5336, 0.7807], ["O", "4e", 0.5026, 0.7405, 0.2206]], "relaxed_in": "r²SCAN", "starting_structure": "a measured one from the Crystallography Open Database"}, "ground_state": {"method": "r²SCAN", "program": "our DFT code", "energy_above_hull_meV_per_atom": 0, "magnetic_order": "none"}, "notes_on_the_results": {"notes": ["Charges from +2 to 0 were calculated, in a supercell of 64 atoms whose images lie 10.5 Å apart. There, at one mean-value k-point, away from Γ, VASP relaxed 19 defect structures with PBEsol, and then, with r²SCAN, the best at each charge that the defect held. A relaxation stops, often at its first step in the second functional, once it is predicted to gain under 4 meV more in the first or 8 meV in the second, and that gain is counted. One that runs out of steps may have up to 50 meV left. The size correction (after Kumagai and Oba) uses a static permittivity of 11 to over 200 by axis. Each of three sites of O had its own search through the charges. The numbers here are for the site O3, on which the defect costs least in r²SCAN, to within 0.1 eV, in mid-gap. Of the six sites that O has, only three were calculated.", "VASP then relaxed the perfect cell and two of the defect's structures in DD-RSH-CAM, on the same lattice. The perfect cell's atoms moved by up to 0.16 Å, which gained 0.79 eV, and the defect's structures were given the same moves beforehand. The valence-band top is the perfect cell's highest level, moved by r²SCAN's step from its k-point to the true top. The gap of 3.74 eV is DD-RSH-CAM's by our DFT code on r²SCAN's structure, less the 0.02 eV by which relaxing narrowed it at the cell's k-point. These values leave out spin–orbit coupling, which narrows the ground state's gap by 0.08 eV. DD-RSH-CAM's share of exact exchange falls from 100% at short range to 19% at long range, which is the inverse of the crystal's electronic permittivity, and is half way between at 0.4 Å. Where a band edge is made of d levels whose shell isn't full, DD-RSH-CAM's gap can be far too wide: by 1 to 3 eV in the monoxides from MnO to NiO (Liu et al., 2020, J. Phys.: Condens. Matter 32, 015502). In our tests it is 0.7 eV too wide in TiO₂, whose shell is empty, and in LiCoO₂, whose cobalt has no moment, it is 6.5 eV where HSE06 gives 4.2.", "With r²SCAN, VASP also relaxed the states that are stable or nearly so in a larger supercell, of 128 atoms whose images lie 13.0 Å apart, and corrected them likewise. That changed their energies by +0.17 eV at +2. DD-RSH-CAM wasn't run in that cell, and its energies at those charges are given the same changes.", "As the Fermi level rises through the gap, the defect's charge goes from +2 to +1, then 0. (+2/+1) lies 3.23 eV above the valence-band top and 0.51 eV below the conduction-band bottom. (+1/0) isn't settled: at a charge of 0, a further electron may well be held like the one before it, but this method can't show by how much. It isn't known whether the defect can turn negative.", "Counting from the valence-band top, the study from r²SCAN's energies, in HSE06's gap of 2.9 eV, has (+2/+1) shallow, about 0.017 eV from the conduction-band bottom by a hydrogen-like model; (+1/0) shallow, under 0.01 eV from the conduction-band bottom by a hydrogen-like model.", "At a charge of +2, its nearest W (at first 1.73 Å away) moves about 0.6 Å outwards. At a charge of +1, with one unpaired electron and 56% of the atoms' spin on two W, its nearest W (at first 1.73 Å away) moves about 0.6 Å outwards.", "The defect's own relaxation in DD-RSH-CAM gained 0.11 eV at +2 and 0.22 eV at +1.", "At a charge of +1 the defect can capture a hole from the valence-band top, which frees 3.23 eV. The atoms then move, by 1.9 amu^½ Å in mass-weighted distance, and give 0.46 eV to phonons, so the emission peaks at 2.77 eV. Of that relaxation, 0.18 eV is the correction for the cell's size, mostly for the ions' polarisation beyond it. The motion and its forces are only those within the cell. By the forces that set off that motion, the phonons' mean energy is 105 meV, and so the Huang–Rhys factor is 4.3. That makes the band 0.52 eV wide at half its height in the cold, and 0.53 eV at 300 K. The two states' parabolas cross 4.2 eV up, which is the classical barrier to capture without light. Any error in DD-RSH-CAM's gap passes into these energies. Stiff modes rule the phonons' mean energy, and far softer ones the atoms' motion, so that Huang–Rhys factor can't be trusted. This hybrid's light wasn't checked against measurement.", "The levels on the other sites are only for information, and are from r²SCAN's energies in the first supercell, counted from HSE06's valence-band top. On O1 it costs 0.26 eV more in mid-gap, and has (+2/+1) at 2.74 eV; (+1/0) not settled. On O5 it costs 0.94 eV more in mid-gap, and has (+2/+1) shallow, about 0.017 eV from the conduction-band bottom by a hydrogen-like model; (+1/0) shallow, under 0.01 eV from the conduction-band bottom by a hydrogen-like model. So a lower state on another site may have been missed.", "The larger supercell lowers the level (+2/+1) by 0.17 eV, or 5% of the gap. That move may be false, since the charge +1 wasn't run there and got no change."]}, "run_times": {"this_property": ["Our DFT code, r²SCAN DFPT permittivity and Born charges with their ground state (32 atoms, 36 k-points, 36-point k-mesh for the density and further k-points of its own for the field's response): 2.5 min on 16 vCPUs (AMD EPYC).", "Our DFT code, RPA@r²SCAN dielectric matrix at one q-point with its ground state (32 atoms, 2 k-points, 1,790 empty bands, 150 eV screening cutoff): 66 s on 16 vCPUs (AMD EPYC).", "Our DFT code, DD-RSH-CAM single point (32 atoms, 3×3×3 k-mesh): 2.5 min on 16 vCPUs (AMD EPYC).", "Our DFT code, DD-RSH-CAM's screened stand-in single point with band energies (32 atoms, 3×3×3 k-mesh, bands at 6 k-points): 5.2 min on 16 vCPUs (AMD EPYC).", "Our DFT code, HSE06 single point with band energies (32 atoms, 3×3×3 k-mesh, bands at 6 k-points): 4.5 min on 16 vCPUs (AMD EPYC).", "Our DFT code, r²SCAN single point with band energies (32 atoms, 54 k-points, bands at 4 k-points): 7 s on 16 vCPUs (AMD EPYC).", "Our DFT code, r²SCAN DFPT Γ-point phonons, permittivity and Born charges with their ground state (32 atoms, 36 k-points, 36-point k-mesh for the density and further k-points of its own for the field's response): 10 s on one H100 GPU.", "Our DFT code, r²SCAN DFPT Γ-point phonons with their ground state (32 atoms, 128 k-points): 2.9 min on 16 vCPUs (AMD EPYC).", "pydefect, finite-size charge corrections, 27 runs: 2 to 4 s each on 4 vCPUs (AMD EPYC), summing to 71 s.", "Its runs, timed or not, include those on the perfect crystal, and the semilocal search for the defect's structures."]}}